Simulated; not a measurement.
{"formula": "NaCrTiS4", "space_group": "Cm", "property": "electric field gradients and quadrupole couplings", "method": {"name": "r²SCAN", "program": "dft", "known_error": "In our tests on 74 crystals, none a known magnet or with a U, 83 quadrupole couplings lay typically 10% from the measured ones, but small ones can be far off, and in four salts with nearly degenerate d orbitals Fe's Mössbauer splittings were mostly 1.6 to 3 times too large."}, "notes": ["The gradients are for atoms at rest. Vzz is the tensor's principal value of largest size. A coupling is the size of eQVzz/h, for the isotope's tabulated quadrupole moment Q (Stone, IAEA, INDC(NDS)-0833, 2021). A site's number counts its element's sites in the structure's order.", "The gradients are those of the magnetic state, whose order, uneven filling of the orbitals or slight distortion can give a site a gradient or an asymmetry that the structure's symmetry forbids. Where it makes a site's atoms differ, the largest is given. An NQR line leaves out the hyperfine field of that order, which would split it.", "The remaining notes are on the crystal's structure and ground state.", "r²SCAN can choose the wrong magnetic order, or give one to a crystal that really has none."], "caution": "Some of these results are doubtful; see the notes after them.", "values": {"sites": {"Na": {"Vzz_1e21_V_per_m2": -0.71, "asymmetry": 0.37, "Vzz_axis": "along a", "isotope": "23Na", "quadrupole_coupling_size_MHz": 1.79, "highest_NQR_line_MHz": 0.913}, "Cr": {"Vzz_1e21_V_per_m2": 1.34, "asymmetry": 0.82, "isotope": "53Cr", "quadrupole_coupling_size_MHz": 4.87, "highest_NQR_line_MHz": 2.69}, "Ti": {"Vzz_1e21_V_per_m2": -1.63, "asymmetry": 0.59, "isotope": "49Ti", "quadrupole_coupling_size_MHz": 9.75, "highest_NQR_line_MHz": 2.01}, "S1": {"Vzz_1e21_V_per_m2": 2.74, "asymmetry": 0.37, "isotope": "33S", "quadrupole_coupling_size_MHz": 4.59, "highest_NQR_line_MHz": 2.35}, "S2": {"Vzz_1e21_V_per_m2": -1.59, "asymmetry": 0.85, "isotope": "33S", "quadrupole_coupling_size_MHz": 2.68, "highest_NQR_line_MHz": 1.49}, "S3": {"Vzz_1e21_V_per_m2": 2.29, "asymmetry": 0.91, "isotope": "33S", "quadrupole_coupling_size_MHz": 3.84, "highest_NQR_line_MHz": 2.17}, "S4": {"Vzz_1e21_V_per_m2": -3.56, "asymmetry": 0.5, "isotope": "33S", "quadrupole_coupling_size_MHz": 5.97, "highest_NQR_line_MHz": 3.11}}}, "structure": {"cell": {"a": 13.857, "b": 3.499, "c": 5.927, "beta": 97}, "sites": [["Na", "2a", 0, 0, 0], ["Cr", "2a", 0.2509, 0, 0.1139], ["Ti", "2a", 0.7503, 0, 0.5927], ["S", "2a", 0.1482, 0, 0.4147], ["S", "2a", 0.3489, 0, 0.8051], ["S", "2a", 0.6542, 0, 0.9195], ["S", "2a", 0.8519, 0, 0.3023]], "relaxed_in": "r²SCAN", "starting_structure": "a calculated one, made by putting other elements into a structure from the Materials Project or the Crystallography Open Database and relaxing it with the learned potential PET-OMat"}, "ground_state": {"method": "r²SCAN", "program": "dft", "energy_above_hull_meV_per_atom": 0, "magnetic_order": "antiferromagnetic"}, "notes_on_the_results": {"notes": ["Where the asymmetry is near 1, Vzz's sign and axis say little.", "The remaining notes are on the crystal's structure and ground state.", "Without a U, the gap in r²SCAN of a compound with moments on an open d shell can be several times too narrow."]}, "run_times": {"this_property": ["r²SCAN single point with electric field gradients (14 atoms, 192 k-points, spin-polarised): 41 s on 16 vCPUs (Intel Xeon)."]}}